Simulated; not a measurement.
{"formula": "BaSrFeO4", "space_group": "Cmcm", "property": "electric field gradients and quadrupole couplings", "method": {"name": "r²SCAN+U (U = 2.5 eV on Fe)", "program": "dft", "known_error": "In our tests on 74 crystals, none a known magnet or with a U, 83 quadrupole couplings lay typically 10% from the measured ones, but small ones can be far off, and in four salts with nearly degenerate d orbitals Fe's Mössbauer splittings were mostly 1.6 to 3 times too large."}, "notes": ["The gradients are for atoms at rest. Vzz is the tensor's principal value of largest size. A coupling is the size of eQVzz/h, for the isotope's tabulated quadrupole moment Q (Stone, IAEA, INDC(NDS)-0833, 2021). A site's number counts its element's sites in the structure's order.", "The gradients are those of the magnetic state, whose order, uneven filling of the orbitals or slight distortion can give a site a gradient or an asymmetry that the structure's symmetry forbids. Where it makes a site's atoms differ, the largest is given. An NQR line leaves out the hyperfine field of that order, which would split it.", "The remaining notes are on the crystal's structure and ground state.", "r²SCAN+U can choose the wrong magnetic order, or give one to a crystal that really has none."], "caution": "Some of these results are doubtful; see the notes after them.", "structure": {"cell": {"a": 5.57, "b": 12.766, "c": 5.572}, "sites": [["Ba", "4c", 0, 0.1026, 0.25], ["Sr", "4c", 0, 0.3871, 0.25], ["Fe", "4c", 0, 0.7479, 0.25], ["O", "4c", 0, 0.5943, 0.25], ["O", "4c", 0, 0.8973, 0.25], ["O", "8d", 0.25, 0.25, 0]], "relaxed_in": "r²SCAN+U (U = 2.5 eV on Fe)", "starting_structure": "a calculated one from the Alexandria database"}, "values": {"sites": {"Ba": {"Vzz_1e21_V_per_m2": 1.5, "asymmetry": 0.82, "isotope": "137Ba", "quadrupole_coupling_size_MHz": 8.55, "highest_NQR_line_MHz": 4.73}, "Sr": {"Vzz_1e21_V_per_m2": -0.82, "asymmetry": 0.95, "isotope": "87Sr", "quadrupole_coupling_size_MHz": 6.05, "highest_NQR_line_MHz": 0.93}, "Fe": {"Vzz_1e21_V_per_m2": -3.36, "asymmetry": 0.01}, "O1": {"Vzz_1e21_V_per_m2": 7.64, "asymmetry": 0.31, "Vzz_axis": "along b (towards a neighbouring Fe)", "isotope": "17O", "quadrupole_coupling_size_MHz": 4.73, "highest_NQR_line_MHz": 1.39}, "O2": {"Vzz_1e21_V_per_m2": 8.22, "asymmetry": 0.27, "Vzz_axis": "along b (towards a neighbouring Fe)", "isotope": "17O", "quadrupole_coupling_size_MHz": 5.09, "highest_NQR_line_MHz": 1.5}, "O3": {"Vzz_1e21_V_per_m2": 11.7, "asymmetry": 0.17, "Vzz_axis": "towards a neighbouring Fe", "isotope": "17O", "quadrupole_coupling_size_MHz": 7.21, "highest_NQR_line_MHz": 2.15}}}, "ground_state": {"method": "r²SCAN+U", "program": "dft", "energy_above_hull_meV_per_atom": 18, "magnetic_order": "ferromagnetic", "kind_of_order_is_decided_in_this_method": false}, "notes_on_the_results": {"notes": ["By Löwdin's projections, O1's p orbital along the axis of Vzz holds 1.55 electrons, and the two across it 1.72 each on average; O2's p orbital along the axis of Vzz holds 1.52 electrons, and the two across it 1.72 each on average; O3's p orbital along the axis of Vzz holds 1.51 electrons, and the two across it 1.74 each on average. These counts move charge from anions to cations, so they compare only between sites with like neighbours, and to about 0.03 electron. In our tests such counts followed large changes of a gradient, but not always those of about 10%.", "At Ba, Sr and Fe, a coarser mesh of k-points may change the gradient by up to a quarter, or by 0.04 × 10²¹ V/m² where it is small.", "Where the asymmetry is near 1, Vzz's sign and axis say little.", "The remaining notes are on the crystal's structure and ground state.", "The magnetic order is undecided, since the lowest states are too close to rank with confidence.", "The electrons with a U may settle in several states, and this is the lowest that a search found in this cell.", "The crystal comes out as a metal with its U, which suits insulators: a U favours moments, and an order of charges or orbitals that would open a gap can be missed."]}, "run_times": {"this_property": ["r²SCAN+U single point with electric field gradients, 2 runs (14 atoms, spin-polarised): 36 s (480 k-points) and 52 s (900 k-points) on 16 vCPUs (AMD EPYC).", "r²SCAN+U single point (14 atoms, 768 k-points, spin-polarised): 75 s on 16 vCPUs (AMD EPYC).", "Together these used 43 vCPU-minutes."]}}